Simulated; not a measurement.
{"formula": "Ca2NiPtO6", "space_group": "C2/m", "property": "surface energy and band edges", "of": {"face": "(1 1 0)", "termination": "half a plane of Ni, with O at 0.81 Å beneath it as cut"}, "method": {"name": "r²SCAN on a slab", "program": "dft"}, "notes": ["The cut leaves half of one plane on each side, and a face that ends in a whole plane can have very different values.", "The cut breaks 15.9 Ca–O (2.36 to 2.72 Å) and 11.9 Ni–O (1.90 Å) bonds per nm², besides 8.0 Ca–O (3.07 Å) contacts, for the two new faces together.", "The slab is bare and stoichiometric. A learned potential (PET-OMat) chose its cut and starting positions, from which r²SCAN relaxed it, with its middle held.", "The values leave out spin–orbit coupling."], "caution": "Some of these results are doubtful; see the notes after them.", "structure": {"cell": {"a": 9.354, "b": 5.302, "c": 5.466, "beta": 126.52}, "sites": [["Ca", "4i", 0.2514, 0, 0.7397], ["Ni", "2a", 0, 0, 0], ["Pt", "2d", 0, 0.5, 0.5], ["O", "4i", 0.2415, 0, 0.1416], ["O", "8j", 0.0598, 0.246, 0.301]], "relaxed_in": "r²SCAN", "starting_structure": "a calculated one from the Alexandria database", "slab": {"atoms": 100, "thickness_A": 21.7, "surface_cell": {"a": 5.47, "b": 9.2, "gamma": 90.6}}}, "values": {"surface_energy_J_per_m2": null, "ionisation_energy_eV": null, "electron_affinity_eV": null}, "ground_state": {"method": "r²SCAN", "program": "dft", "energy_above_hull_meV_per_atom": 103, "magnetic_order": "none"}, "notes_on_the_results": {"notes": ["More than 3.5 Å below the face, neighbouring atoms move 0.5 Å against each other as the slab relaxes, so it may no longer be a piece of this crystal. So its figures are unreliable, and none is given as a value.", "In r²SCAN+U (U = 2.4 eV on Ni) the crystal is a metal. Here it's relaxed and cut without the U, which our slabs keep only for closed shells, or for magnets with a clear gap. The slab's d or f electrons may still have settled in other orbitals than the crystal's, which isn't checked directly.", "The remaining notes are on the crystal's structure and ground state.", "Another structure of this formula, one from Alexandria in space group P2_1/c, lies 35 meV per atom below the crystal.", "In r²SCAN, a gap as narrow as this crystal's is often half the real one, or less."], "on_the_method": {"known_error": "None applies, since it gives no value."}}, "run_times": {"this_property": ["The learned potential PET-OMat, first guess at the structure, which DFT may not use (10 atoms): 11 s on 4 vCPUs (AMD EPYC).", "The learned potential PET-OMat, screening and relaxations of candidate slabs, 3 runs (at most 128 atoms): from 3.9 min (1 face) to 8.2 min (12 faces) on 16 vCPUs, summing to 17 min.", "r²SCAN single point, 16 runs: from 15 s (60 atoms, 12 k-points, cell with vacuum) to 3.5 min (100 atoms, 66 k-points, cell with vacuum) on 16 vCPUs, summing to 24 min.", "r²SCAN single point (10 atoms, 288 k-points): 27 s on 4 vCPUs (Intel Xeon).", "r²SCAN relaxation in a fixed cell, 12 runs (cell with vacuum): from 26 s (30 atoms, 25 k-points, 7 steps) to 4.6 min (100 atoms, 28 k-points, 8 steps) on 16 vCPUs, summing to 22 min.", "r²SCAN single point with band energies, 2 runs (100 atoms, bands at 22 k-points, cell with vacuum): 9.2 min (60 k-points) and 14 min (66 k-points) on 16 vCPUs (Intel Xeon).", "r²SCAN single point with band energies, 2 runs (10 atoms, bands at 1 k-point): 11 s (5×5×5 k-mesh) and 14 s (192 k-points) on 4 vCPUs (Intel Xeon).", "HSE06 single point with band energies (10 atoms, 5×5×5 k-mesh, bands at 5 k-points): 25 s on 16 vCPUs (Intel Xeon).", "HSE06 single point, 3 runs: from 19 s (10 atoms, 5×5×5 k-mesh) to 9.5 min (60 atoms, 12 k-points, cell with vacuum) on 16 vCPUs, summing to 13 min.", "Together these used 27 vCPU-hours.", "These runs were for 4 cuts of its faces together."]}}